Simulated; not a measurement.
{"formula": "Tb2Co2I", "space_group": "P6_3/mmc", "property": "magnetic moments under pressure", "method": {"name": "r²SCAN, from cells of slightly less and more volume with the shape and atoms relaxed, at 0 K", "program": "our DFT code", "known_error": "In our tests of r²SCAN on three strongly magnetic metals, the net moment's fall with pressure was within 12% of the measured one in two of them, but three times too small in YFe₂, and in 29 crystals whose d ln m/d ln V was 1 or more, another meta-GGA found no magnetic order in half, and typically differed by a factor of two in the rest; none of those tests used our PAW files with 4f in the core."}, "notes": ["The values leave out spin–orbit coupling.", "The remaining notes are on the crystal's structure and ground state.", "Tb is calculated as trivalent, with its 4f electrons held in the core, so their moment and levels are left out. Its PAW file is pslibrary's, regenerated with an added f projector that was set by agreement with VASP.", "The ground state's values with spin–orbit coupling are our DFT code's without it, plus the changes that VASP finds in r²SCAN, since our DFT code can't add it with our PAW files that hold 4f electrons in the core.", "r²SCAN can give a metal moments that are too large, or that the real one lacks, and can choose the wrong order."], "caution": "The crystal's structure or ground state is in some doubt; see the notes after the results.", "values": {"log_moment_slope_with_log_volume": 0.42, "hydrostatic_bulk_modulus_GPa": 59.4}, "structure": {"cell": {"a": 3.988, "c": 16.987}, "sites": [["Tb", "4e", 0, 0, 0.105], ["Co", "4f", "1/3", "2/3", 0.5041], ["I", "2c", "1/3", "2/3", 0.25]], "relaxed_in": "r²SCAN", "starting_structure": "a calculated one from the Materials Project"}, "ground_state": {"method": "r²SCAN", "program": "our DFT code", "energy_above_hull_meV_per_atom": 0, "magnetic_order_without_4f_moments": "ferromagnetic", "kind_of_order_is_decided_in_this_method": false}, "notes_on_the_results": {"notes": ["With 2% less and more volume (steps of 0.02 in ln V), and the shape and atoms relaxed, in the same magnetic order, the pressure changes by +1.25 and −1.13 GPa, which is a bulk modulus of 59.4 GPa. Each 1% of volume changes a by 0.28% and c by 0.43%.", "The integral of the spin density's size, which is 0.83 μB per atom, changes by −0.90% when squeezed and by +0.78% when stretched, so d ln m/d ln V is 0.42. The net moment changes by −0.011 and +0.010 μB per formula unit.", "The remaining notes are on the crystal's structure and ground state.", "The magnetic order is undecided, since the lowest states are too close to rank with confidence."]}, "run_times": {"this_property": ["Our DFT code, r²SCAN relaxation in a fixed cell, 5 runs (10 atoms, 441 k-points, spin-polarised): from 16 s (2 steps) to 45 s (4 steps) on 16 vCPUs (AMD EPYC), summing to 2.6 min."]}}